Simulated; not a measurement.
{"formula": "SrCaLa2Se4", "space_group": "P2/m", "property": "electric field gradients and quadrupole couplings", "method": {"name": "r²SCAN+rVV10", "program": "dft", "known_error": "In our tests on 74 crystals, 83 quadrupole couplings of various elements lay typically 10% from the measured ones, and within 25% four times in five, though small ones can be far off."}, "notes": ["The gradients are for atoms at rest. Vzz is the tensor's principal value of largest size. A coupling is the size of eQVzz/h, for the isotope's tabulated quadrupole moment Q (Stone, IAEA, INDC(NDS)-0833, 2021). A site's number counts its element's sites in the structure's order."], "caution": "Some of these results are doubtful; see the notes after them.", "structure": {"cell": {"a": 7.397, "b": 4.266, "c": 7.501, "beta": 109.13}, "sites": [["Sr", "1a", 0, 0, 0], ["Ca", "1e", 0.5, 0.5, 0], ["La", "1f", 0, 0.5, 0.5], ["La", "1g", 0.5, 0, 0.5], ["Se", "2m", 0.2585, 0, 0.7572], ["Se", "2n", 0.2553, 0.5, 0.2475]], "relaxed_in": "r²SCAN+rVV10", "starting_structure": "a calculated one from the Alexandria database"}, "values": {"sites": {"Sr": {"Vzz_1e21_V_per_m2": 0.32, "asymmetry": 0.94, "isotope": "87Sr", "quadrupole_coupling_size_MHz": 2.36, "highest_NQR_line_MHz": 0.364}, "Ca": {"Vzz_1e21_V_per_m2": 0.11, "asymmetry": 0.14, "isotope": "43Ca", "quadrupole_coupling_size_MHz": 0.106, "highest_NQR_line_MHz": 0.023}, "La1": {"Vzz_1e21_V_per_m2": -0.6, "asymmetry": 0.98, "isotope": "139La", "quadrupole_coupling_size_MHz": 3.01, "highest_NQR_line_MHz": 0.578}, "La2": {"Vzz_1e21_V_per_m2": -1.33, "asymmetry": 0.56, "Vzz_axis": "at 46° to its shortest bond (to Se)", "isotope": "139La", "quadrupole_coupling_size_MHz": 6.62, "highest_NQR_line_MHz": 1.37}, "Se1": {"Vzz_1e21_V_per_m2": -2.43, "asymmetry": 0.06}, "Se2": {"Vzz_1e21_V_per_m2": 2.4, "asymmetry": 0.16}}}, "ground_state": {"method": "r²SCAN+rVV10", "program": "dft", "energy_above_hull_meV_per_atom": 56, "magnetic_order": "none"}, "notes_on_the_results": {"notes": ["At La1, a coarser mesh of k-points changes the gradient by 7%.", "At Sr, Ca, Se1 and Se2, a coarser mesh of k-points may change the gradient by up to a quarter, or by 0.04 × 10²¹ V/m² where it is small.", "Where the asymmetry is near 1, Vzz's sign and axis say little."]}, "run_times": {"this_property": ["r²SCAN+rVV10 single point with electric field gradients, 2 runs (8 atoms): 21 s (864 k-points) and 36 s (1,760 k-points) on 16 vCPUs (AMD EPYC)."]}}